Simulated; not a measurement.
{"formula": "Na4LiBr5", "space_group": "C2/m", "property": "relaxed structure and formation energy", "method": {"name": "r²SCAN+rVV10", "program": "dft"}, "notes": ["A learned potential took the relaxation's first steps, and DFT finished it. No distortion of lower symmetry was looked for, except any that an order of spins or orbitals brings, so the crystal may be unstable against one.", "The hull is built from a list of measured and predicted phases of these elements, in the same method. Most of those were relaxed by a learned potential and then loosely by DFT, which in a few left the potential's cell as it was.", "A label such as Na1 counts that element's sites, in the structure's order.", "The formation energy is relative to bcc Na, bcc Li and solid Br₂.", "The gap of a halide in r²SCAN+rVV10 is typically 25 to 35% too narrow, by our tests."], "values": {"formation_energy_eV_per_atom": -1.779, "energy_above_hull_meV_per_atom": 8, "cohesive_energy_eV_per_atom": 3.14, "band_gap_eV": 5.09, "gap_is_direct": true, "least_direct_gap_eV": 5.09, "density_g_per_cm3": 3.37, "volume_Å3_per_atom": 24.55, "magnetic_order": "none", "dimensions_of_bonding": 3, "is_polar": false, "nearest_neighbours_Å": {"Li–Br": 2.81, "Na–Br": 2.91}, "neighbours": {"Na1": "6 Br at 2.91 to 2.96 Å [NaBr₆ octahedron, angles 86 to 93°]", "Na2": "6 Br at 2.91 to 2.97 Å [NaBr₆ octahedron, angles 87 to 93°]", "Li": "6 Br (4 at 2.81 and 2 at 2.83 Å) [LiBr₆ octahedron, angles 86 to 94°]", "Br1": "6 Na at 2.92 Å", "Br2": "1 Li at 2.83 Å and 5 Na (2 at 2.91, 2 at 2.93 and 1 at 2.97 Å)", "Br3": "2 Li at 2.81 Å and 4 Na (1 at 2.91, 1 at 2.93 and 2 at 2.96 Å)"}, "lowest_mixture_of_other_formulas": [{"formula": "NaBr", "space_group": "Fm-3m", "share_of_atoms": 0.8, "formation_energy_eV_per_atom": -1.8, "structure_is_from": "the Materials Project"}, {"formula": "LiBr", "space_group": "Fm-3m", "share_of_atoms": 0.2, "formation_energy_eV_per_atom": -1.736, "structure_is_from": "the Materials Project"}], "energy_above_that_mixture_meV_per_atom": 8}, "structure": {"cell": {"a": 13.646, "b": 4.102, "c": 10.085, "beta": 119.55}, "sites": [["Na", "4i", 0.1977, 0, 0.8042], ["Na", "4i", 0.3973, 0, 0.5992], ["Li", "2a", 0, 0, 0], ["Br", "2c", 0, 0, 0.5], ["Br", "4i", 0.1962, 0, 0.2904], ["Br", "4i", 0.4068, 0, 0.0941]], "relaxed_in": "r²SCAN+rVV10", "before_relaxation": {"source": "a calculated one from the Alexandria database", "space_group": "C2/m", "cell": {"a": 13.927, "b": 4.181, "c": 10.295, "beta": 119.55}, "sites": [["Na", "4i", 0.1981, 0, 0.8047], ["Na", "4i", 0.3976, 0, 0.6], ["Li", "2a", 0, 0, 0], ["Br", "2c", 0, 0, 0.5], ["Br", "4i", 0.1957, 0, 0.2899], ["Br", "4i", 0.4072, 0, 0.0931]]}}, "notes_on_the_results": {"notes": ["Through its 6 Br, Na1 shares edges with 9 Na and 3 Li, and corners with 4 Na (Na–Br–Na 174 to 180°) and 2 Li. Through its 6 Br, Na2 shares edges with 10 Na and 2 Li, and corners with 5 Na (Na–Br–Na 174 to 180°) and 1 Li. Through its 6 Br, Li shares edges with 10 Na and 2 Li, and corners with 6 Na.", "Another structure of this formula, one from Alexandria in space group R-3m, lies 1 meV per atom below the crystal, which counts as a tie, and has nearly the same volume.", "No moments survive from a start with parallel spins.", "The band gap is direct, at Γ."], "on_the_method": {"known_error": "On compounds with a large volume per atom in our tests, it missed measured formation enthalpies by 0.06 eV per atom and volumes by 1.7% on average. Its competing phases and elements may have used any of our builds. Put on one zero, their energies agreed within 0.13 meV per atom in nine of ten, but about one magnetic run in fifty ended in another state."}}, "run_times": {"relaxation_and_ground_state": ["The learned potential PET-MAD, first guess at the structure, which DFT may not use (10 atoms): 12 s on 4 vCPUs (AMD EPYC).", "r²SCAN+rVV10 single point, 2 runs (10 atoms): 13 s (144 k-points) and 17 s (48 k-points, spin-polarised) on 4 vCPUs (Intel Xeon).", "r²SCAN+rVV10 relaxation (10 atoms, 48 k-points, 5 steps): 6 s on 16 vCPUs (Intel Xeon).", "r²SCAN+rVV10 single point with band energies (10 atoms, 48 k-points, bands at 83 k-points): 7 s on 16 vCPUs (Intel Xeon).", "r²SCAN+rVV10 single point with band energies (10 atoms, 48 k-points, bands at 5 k-points): 10 s on 4 vCPUs (Intel Xeon).", "Together these used 6.9 vCPU-minutes."]}}